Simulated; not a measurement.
{"formula": "MgGeO3", "space_group": "Pbca", "property": "point defect", "of": {"defect": "Ni on Mg's site", "site": ["Mg", "8c", 0.1583, 0.1222, 0.5115]}, "method": {"name": "r²SCAN supercell at one k-point, searched from several starting structures in PBEsol, corrected for its size, and set against HSE06's band edges", "program": "VASP 6.6.1, with our DFT code for the band edges and the permittivity, and pydefect 0.10.1 for the correction", "known_error": "Twenty-nine levels of Ti to Cu, nearly all in tetrahedral semiconductors, were 0.2 eV from measured ones on average, but both in gaps of over 3.5 eV were 0.8 too high; formation energies were 0.5 eV off for Schottky and Frenkel pairs, nearly all in halides, and a like calculation of neutral oxygen vacancies was 0.8 eV off."}, "notes": ["An electron that might trap itself beside it wasn't sought. Only the nearest neighbours are listed, so longer bonds may be left out.", "The remaining notes are on the crystal's structure and ground state.", "A real form can lie above another if it is made at high pressure or temperature. DFT can also misrank two forms, as r²SCAN puts rutile above anatase, and hcp Co above bcc.", "The gap in r²SCAN is typically 20 to 30% too narrow, by our tests."], "caution": "Some of these results are doubtful; see the notes after them.", "values": {"stable_charges": null, "transition_levels": null, "formation_energy_with_fermi_level_at_valence_band_top_eV": null, "formation_energy_with_fermi_level_in_mid_gap_eV": null}, "structure": {"cell": {"a": 5.344, "b": 18.852, "c": 8.947}, "sites": [["Mg", "8c", 0.1506, 0.1233, 0.1569], ["Mg", "8c", 0.1583, 0.1222, 0.5115], ["Ge", "8c", 0.0406, 0.7293, 0.6547], ["Ge", "8c", 0.1939, 0.0278, 0.8398], ["O", "8c", 0.0195, 0.6791, 0.1596], ["O", "8c", 0.0335, 0.6871, 0.4853], ["O", "8c", 0.1283, 0.5557, 0.678], ["O", "8c", 0.1616, 0.1931, 0.7085], ["O", "8c", 0.1696, 0.5696, 0.988], ["O", "8c", 0.184, 0.5647, 0.3379]], "relaxed_in": "r²SCAN", "starting_structure": "a calculated one from the Materials Project"}, "ground_state": {"method": "r²SCAN", "program": "our DFT code", "energy_above_hull_meV_per_atom": 6, "magnetic_order": "none"}, "notes_on_the_results": {"notes": ["Charges from +2 to −4 were calculated, in a supercell of 160 atoms whose images lie 10.4 Å apart. There, at one mean-value k-point, away from Γ, VASP relaxed 39 defect structures with PBEsol, and then, with r²SCAN, the best at each charge that the defect held. A relaxation stops, often at its first step in the second functional, once it is predicted to gain under 4 meV more in the first or 8 meV in the second, and that gain is counted. One that runs out of steps may have up to 50 meV left. The size correction (after Kumagai and Oba) uses a static permittivity of 7.6 to 8.0 by axis. Of two sites it is on the one that is lowest at a charge of 0, by 0.09 eV in PBEsol. Its other charges were started only there, and on another site its levels may differ.", "The band edges are HSE06's, by our DFT code, 5.0 eV apart. Aligned by the mean electrostatic potential, HSE06's valence-band top lies 0.84 eV below r²SCAN's, and its conduction-band bottom 0.31 eV above r²SCAN's, whose gap is 3.84 eV with the supercell's settings. Unless it is said below, a deep level stays put while those edges move, so its depth changes by that edge's shift.", "The defect's levels aren't settled, since at a charge of +2, −1, −2 and −3 a run didn't finish or didn't settle.", "The study goes on without counting those runs of the defect, so none of the numbers below is settled. That leaves no calculated state at a charge of +2, −1 and −3, though one there may be stable. It may lie far lower, so any formation energy below may be far too high, and any charge beyond those that were calculated is a guess. As the Fermi level rises through the gap, the defect's charge goes from +1 to 0. (+1/0) lies 1.31 eV above the valence-band top and 3.68 eV below the conduction-band bottom.", "At a charge of 0, with two unpaired electrons and 86% of the atoms' spin on one Ni, it has 6 O at 2.02 to 2.22 Å, where Mg had 6 O at 2.01 to 2.26 Å. At a charge of +1, with one unpaired electron and 77% of the atoms' spin on one Ni, it has 6 O at 1.86 to 2.18 Å, where Mg had 6 O at 2.01 to 2.26 Å.", "Formation energy, not settled: 0.35 eV with the Fermi level in mid-gap (−0.96 eV at the valence-band top and 0.35 eV at the conduction-band bottom), under the conditions of growth that favour the defect most, with chemical potentials, counted from the elements at 0 K, of −0.14 eV for Ni and −3.83 eV for Mg, in equilibrium with solid GeO₂ from the Materials Project and solid MgNiGeO₄ from Alexandria. Where the energy is below zero, the defect would form until it had moved the Fermi level.", "At a charge of +1 the defect can capture an electron from the conduction-band bottom, which frees 3.68 eV. Its luminescence isn't settled, since its levels aren't, so these numbers are only for information. The atoms then move, by 1.5 amu^½ Å in mass-weighted distance, and give 0.94 eV to phonons, so the emission peaks at 2.74 eV. Of that relaxation, 0.25 eV is the correction for the cell's size, mostly for the ions' polarisation beyond it. The motion and its forces are only those within the cell. By the forces that set off that motion, the phonons' mean energy is 79 meV, and so the Huang–Rhys factor is 12. That makes the band 0.64 eV wide at half its height in the cold, and 0.67 eV at 300 K. The two states' parabolas cross 2.0 eV up, which is the classical barrier to capture without light. Any error in HSE06's gap passes into these energies.", "At a charge of +2, +1, −2 and −3 at least one starting structure didn't settle, or rearranged the whole cell, and is left out. Where Ni has a partly filled d or f shell, its levels are less sure, since r²SCAN misplaces such a shell.", "The remaining notes are on the crystal's structure and ground state.", "The crystal lies 6 meV per atom above another structure of this formula, a measured one (COD 9000963) in space group C2/c."]}, "run_times": {"this_property": ["Our DFT code, r²SCAN single point (80 atoms, 12 k-points): 13 s on 16 vCPUs (AMD EPYC).", "Our DFT code, HSE06 single point (80 atoms, 8 k-points): 3.9 min on 32 vCPUs (AMD EPYC).", "Our DFT code, r²SCAN single point with band energies (80 atoms, 24 k-points, bands at 4 k-points): 32 s on 16 vCPUs (AMD EPYC).", "Our DFT code, r²SCAN DFPT Γ-point phonons, permittivity and Born charges with their ground state (80 atoms, 12 k-points, further k-points of its own for the field's response): 18 min on 16 vCPUs (Intel Xeon).", "pydefect, finite-size charge corrections, 34 runs: 2 to 4 s each on 4 vCPUs, summing to 99 s.", "Its runs, timed or not, include those on the perfect crystal, and any on an element, but not those behind its hull of competing phases."]}}